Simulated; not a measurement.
{"formula": "AuSn4", "space_group": "Ccce", "property": "dilute substitutional solute", "of": {"solute": "Mn"}, "method": {"name": "r²SCAN supercell, relaxed in a fixed cell and corrected for its strain", "program": "dft", "known_error": "In pure non-magnetic metals, plain r²SCAN missed 22 measured heats of solution by 0.13 eV on average and up to 0.5, 32 changes of volume by 0.6 Å³ and up to 3.8, with transition metals' the worst, and 18 bindings with a vacancy by 0.07 eV and up to 0.2, and all three heats at saturation were 0.3 to 0.7 eV too high; no compound was checked."}, "notes": ["One atom of Mn took the place of one of Sn or Au in a supercell of 60 atoms that repeats every 11.9 Å, and the atoms were relaxed in the fixed cell. Each of two unlike sites was calculated.", "The values leave out spin–orbit coupling.", "The remaining notes are on the crystal's structure and ground state.", "r²SCAN puts grey tin, the reference for Sn, about 0.1 eV per atom too far below white tin, the metal (against the real difference in Mehl et al., arXiv:2010.07168). So a metal's formation energy can be about 0.1 eV too high for each Sn atom, as our fit to measured intermetallics also finds, with a wide scatter. That changes its energy above the hull only where elemental Sn is a competing phase."], "structure": {"origin_choice": 2, "cell": {"a": 6.577, "b": 11.853, "c": 6.538}, "sites": [["Au", "4a", 0, 0.25, 0.25], ["Sn", "16i", 0.1647, 0.1194, 0.5852]], "relaxed_in": "r²SCAN", "starting_structure": "a measured one from the Crystallography Open Database"}, "values": {"replaces": "Sn", "heat_of_solution_from_its_element_eV": 0.04, "chemical_potential_of_the_replaced_atom_for_that_heat_from_its_element_eV": 0.0, "heat_of_solution_at_saturation_eV": 0.53, "change_of_volume_Å3_per_solute_atom": -9.8, "solute_moment_μB": 4.3}, "ground_state": {"method": "r²SCAN", "program": "dft", "energy_above_hull_meV_per_atom": 85, "magnetic_order": "none"}, "notes_on_the_results": {"notes": ["Its heat of solution on Sn is 0.04 eV, counted from antiferromagnetic δ-Mn (space group Im-3m, lower in r²SCAN than its usual form). By these energies the host lies above a mixture of other phases, and so can't grow in equilibrium. The conditions that those would set stand in for its growth, with a chemical potential, counted from the element at 0 K, of 0.00 eV for Sn. The heat would be 0.13 eV on Au. At saturation the heat on Sn is 0.53 eV, with chemical potentials, counted from the elements at 0 K, of −0.48 eV for Mn and 0.00 eV for Sn, in equilibrium with elemental Sn, solid Au₂Sn₃ from our own calculations and solid MnAuSn from the Materials Project. That heat depends on how stable solid Au₂Sn₃ really is, for which only a predicted structure was used. The higher the heat at saturation, the less dissolves. The host lies 85 meV per atom above its competing phases of other formulas, and is taken as level with them for the chemical potentials, which is a convention: setting them by the host and some of those phases could move a heat by many times that much.", "With the Mn on Sn, relaxing moves the nearest atoms: 2 Au by 0.05 Å outwards; 6 Sn by 0.06 to 0.25 Å inwards. The Mn ends 0.26 Å off the site, and as nearest neighbours has 2 Au at 2.81 Å and 7 Sn at 2.97 to 3.43 Å. By the cell's stress and the host's bulk modulus, each atom of Mn would shrink the crystal by 9.8 Å³, or 38% of a mean atom's volume. The Mn has a moment of 4.33 μB. A real solute's may fluctuate or be screened, which this calculation can't show, and its size and heat depend on it. The cell has a net moment of 4.37 μB, along the solute's.", "On Au the Mn would change the volume by −6.4 Å³, has a moment of 3.56 μB, and has 8 Sn at 2.82 Å.", "No site between the atoms was calculated. Each cell was relaxed again after the Mn had been pushed 0.3 Å off its place, so that no symmetry could hold it. That gained no more than 0.02 eV. A lower form may still have been missed. Zero-point motion and the entropy of vibrations are left out.", "The remaining notes are on the crystal's structure and ground state.", "The crystal's relaxation began in space group Aea2 with 10 atoms in the primitive cell, and ended within 0.03 Å of the higher symmetry of space group Ccce."]}, "run_times": {"this_property": ["Choice of a supercell: 2 s on 16 vCPUs (Intel Xeon).", "r²SCAN single point, 7 runs: from 13 s (10 atoms, 750 k-points) to 15 min (60 atoms, 5×5×5 k-mesh, spin-polarised) on 16 vCPUs (AMD EPYC), summing to 29 min.", "r²SCAN relaxation in a fixed cell, 8 runs (60 atoms, 16 k-points): from 63 s (4 steps) to 8.2 min (spin-polarised, 9 steps) on 16 vCPUs (AMD EPYC), summing to 34 min.", "Together these used 17 vCPU-hours.", "Its runs, timed or not, include those on the perfect crystal, but not any shared ones behind its elements' energies and its competing phases."]}}